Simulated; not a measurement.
{"formula": "Ba2RhGa", "space_group": "R3m", "property": "one free layer's structure and bands, and the energy to peel it off the crystal", "method": {"name": "r²SCAN+rVV10", "program": "dft", "known_error": "In our tests its exfoliation energies lay within the wide scatter of measurements for three crystals and 35% under the one measurement for a fourth, and of gapless layers only graphene has been compared, whose work function it put 0.3 eV too low."}, "notes": ["Those differ slightly, which adds to the error of any difference between the runs, and can by itself fail a check.", "The layer's values leave out spin–orbit coupling.", "The layer was relaxed with about 14 Å of vacuum between its images, keeping its symmetry, and wasn't tested for distortions or unstable vibrations. Its cell is converged to about 0.3% by its stress, with any steps made between relaxations in fixed cells.", "The space group and the ground state are the bulk crystal's, as are the sizes of the errors in the later notes, though their warnings about the method hold for the layer too."], "caution": "Some of these results are doubtful; see the notes after them.", "values": {"exfoliation_energy_meV_per_Å2": 35.8, "exfoliation_energy_meV_per_atom": 149, "layer_band_gap_eV": 0.0, "layer_states_at_fermi_level_per_eV_per_atom": 1.01, "layer_work_function_eV": 2.67, "layer_magnetic_order": null, "layer_thickness_between_outermost_nuclei_Å": 4.2, "layer_strain_when_freed_percent": 1.2, "layer_spacing_in_the_crystal_Å": 8.73, "shortest_contact_between_layers_Å": 5.02}, "structure": {"free_layer": {"layer_group_in_its_standard_setting": "p-6m2", "cell": {"a": 4.433, "b": 4.433, "gamma": 120.0}, "columns": ["element", "x", "y", "height_Å"], "atoms": [["Ba", 0.3333, 0.6667, -2.102], ["Ba", 0.3333, 0.6667, 2.102], ["Rh", 0.6667, 0.3333, 0.0], ["Ga", 0.0, 0.0, 0.0]], "relaxed_in": "r²SCAN+rVV10"}, "bulk_crystal": {"cell": {"a": 4.381, "c": 26.197}, "sites": [["Ba", "3a", 0, 0, 0], ["Ba", "3a", 0, 0, 0.1677], ["Rh", "3a", 0, 0, 0.4168], ["Ga", "3a", 0, 0, 0.7505]], "relaxed_in": "r²SCAN+rVV10", "starting_structure": "a calculated one from the Open Quantum Materials Database"}}, "ground_state": {"method": "r²SCAN+rVV10", "program": "dft", "energy_above_hull_meV_per_atom": 22, "magnetic_order": "ferromagnetic", "kind_of_order_is_decided_in_this_method": false}, "notes_on_the_results": {"notes": ["The crystal's moments died in the free layer, and its values are without them. But its runs passed through a lower state on the way, so it may well be magnetic, and no order is given.", "The shortest contact between the crystal's layers is Ba–Ba, which may be partly a chemical bond, unlike those in the van der Waals crystals of our tests.", "The remaining notes are on the crystal's structure and ground state.", "The crystal's relaxation began in space group Cm with 4 atoms in the primitive cell, and ended within 0.03 Å of the higher symmetry of space group R3m.", "The magnetic order is undecided, since no order with opposed spins was tried. DFT often gives a metal weak moments that the real one lacks, so this one's may not be real."]}, "run_times": {"this_property": ["r²SCAN+rVV10 single point (4 atoms, 1,352 k-points, spin-polarised): 47 s on 16 vCPUs (Intel Xeon).", "r²SCAN+rVV10 single point (4 atoms, 1,352 k-points, spin-polarised): 6 s on one H100 GPU.", "r²SCAN+rVV10 single point, 3 runs (4 atoms, 169 k-points, cell with vacuum): from 35 s to 4.0 min (spin-polarised) on 4 vCPUs, summing to 6.3 min.", "r²SCAN+rVV10 single point (4 atoms, 169 k-points, spin-polarised, cell with vacuum): 66 s on 16 vCPUs (AMD EPYC).", "r²SCAN+rVV10 relaxation in a fixed cell, 3 runs (4 atoms, 169 k-points, cell with vacuum, 3 steps): 76 s to 2.0 min each on 4 vCPUs, summing to 5.0 min.", "r²SCAN+rVV10 single point with band energies (4 atoms, 169 k-points, bands at 90 k-points, cell with vacuum): 52 s on 4 vCPUs (AMD EPYC).", "Together these used 79 vCPU-minutes and 6 s of an H100."]}}